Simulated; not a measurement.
{"formula": "Er(OH)2Cl", "space_group": "P2_1/m", "property": "phonon spectrum", "method": {"name": "harmonic phonons by finite displacements in r²SCAN+rVV10", "program": "Our DFT code for the forces and phonopy 4.13 for the interpolation, with our own scripts for the force constants and sums", "known_error": "In our tests of r²SCAN on insulators without moments, the highest optical frequency at Γ, without any longitudinal shift, was typically 1.3% from the measured one (91 crystals) and the entropy at 298 K 1.2% (62), with nine in ten within about 6 and 4%, but one soft polar mode was 30% too low."}, "notes": ["The force constants are from frozen waves at 10 distinct wavevectors, on a superlattice that is at least 13 Å across.", "The LO–TO splitting is from Born charges and ε∞ found by perturbation theory in our DFT code with r²SCAN.", "The optical frequencies at Γ are without the shift of the longitudinal modes.", "The sums over the modes are given whether or not the crystal survives to each temperature, and leave out anharmonicity and thermal expansion.", "The sums also lack the part of the 4f electrons that are held in the core.", "An instability between the calculated wavevectors could be missed, as could a weak one to a uniform strain.", "The Debye temperature is that of a Debye spectrum with the same mean frequency, and can lie far from the usual one, which rests on the sound waves.", "The dispersion's lines are in the reciprocal axes of the conventional cell, and run from Γ up to the wave that doubles the primitive cell. A point with * is interpolated, which is least sure for the lowest branches, and can make a real mode imaginary. At ζ = 0 the longitudinal modes have their shift for that direction.", "Wavevectors q are in the reciprocal axes of the conventional cell.", "Our tests of these vibrations against measurement had no crystal with a partly filled 4f shell in the core.", "The remaining notes are on the crystal's structure and ground state.", "Er is calculated as trivalent, with its 4f electrons held in the core, so their moment and levels are left out. Its PAW file is pslibrary's, regenerated with an added f projector that was set by agreement with VASP.", "The gap in r²SCAN+rVV10 is usually too narrow, but the 4f levels that are left out, above all Pr's and Tb's, can really lie inside a wide gap, and make the real one narrower still."], "structure": {"cell": {"a": 6.113, "b": 3.544, "c": 6.541, "beta": 106.14}, "sites": [["Er", "2e", 0.2162, 0.25, 0.3892], ["O", "2e", 0.0476, 0.25, 0.6609], ["O", "2e", 0.6044, 0.25, 0.4085], ["H", "2e", 0.1425, 0.25, 0.8067], ["H", "2e", 0.6247, 0.25, 0.2668], ["Cl", "2e", 0.7298, 0.25, 0.9275]], "relaxed_in": "r²SCAN+rVV10", "starting_structure": "a measured one from the Crystallography Open Database"}, "values": {"has_imaginary_modes": false, "highest_frequency_cm-1": 3717, "optical_frequencies_at_gamma_cm-1": [106, 109, 112, 135, 151, 157, 166, 189, 207, 280, 295, 323, 329, 334, 365, 379, 396, 405, 432, 452, 480, 584, 617, 739, 742, 746, 753, 816, 841, 3678, 3678, 3692, 3695], "highest_longitudinal_frequency_at_gamma_cm-1": 3717, "frequencies_at_zone_boundary_cm-1": {"q = (0, 0, 1/2)": [33, 45, 73, 98, 101, 119, 135, 147, 155, 169, 210, 231, 280, 295, 321, 331, 334, 369, 379, 395, 424, 431, 453, 493, 591, 610, 738, 738, 749, 757, 827, 842, 3677, 3679, 3698, 3715], "q = (1/2, 0, 0)": [44, 60, 79, 82, 123, 131, 140, 142, 143, 161, 191, 206, 281, 310, 313, 343, 354, 372, 383, 387, 427, 430, 469, 473, 596, 604, 748, 748, 761, 807, 817, 828, 3678, 3680, 3692, 3695], "q = (1/2, 0, 1/2)": [57, 79, 82, 86, 121, 129, 135, 137, 146, 150, 186, 211, 284, 308, 314, 343, 352, 369, 383, 393, 425, 426, 467, 469, 591, 611, 744, 751, 757, 795, 820, 825, 3678, 3680, 3700, 3702], "q = (0, 1/2, 0)": [72, 72, 123, 123, 138, 138, 177, 177, 182, 182, 198, 198, 277, 277, 335, 335, 348, 348, 392, 392, 436, 436, 453, 453, 656, 656, 697, 697, 806, 806, 855, 855, 3680, 3680, 3684, 3684], "q = (1/2, 1/2, 1/2)": [74, 74, 112, 112, 133, 133, 177, 177, 181, 181, 202, 202, 289, 289, 310, 310, 360, 360, 399, 399, 408, 408, 470, 470, 665, 665, 673, 673, 800, 800, 877, 877, 3679, 3679, 3685, 3685], "q = (0, 1/2, 1/2)": [80, 80, 122, 122, 139, 139, 171, 171, 180, 180, 199, 199, 273, 273, 337, 337, 354, 354, 389, 389, 434, 434, 453, 453, 652, 652, 695, 695, 812, 812, 855, 855, 3679, 3679, 3685, 3685], "q = (1/2, 1/2, 0)": [83, 83, 112, 112, 128, 128, 182, 182, 183, 183, 198, 198, 289, 289, 308, 308, 362, 362, 398, 398, 407, 407, 472, 472, 666, 666, 675, 675, 800, 800, 874, 874, 3679, 3679, 3684, 3684]}, "dispersion_cm-1": {"(ζ, 0, 0)": {"ζ = 0": [0, 0, 0, 106, 109, 135, 139, 151, 157, 166, 189, 207, 280, 323, 329, 332, 334, 379, 392, 396, 418, 432, 452, 480, 584, 617, 739, 742, 753, 809, 821, 841, 3678, 3680, 3693, 3695], "ζ = 1/4*": [26, 43, 54, 103, 103, 135, 137, 148, 155, 163, 190, 207, 281, 315, 317, 340, 348, 376, 382, 391, 426, 432, 459, 478, 588, 612, 744, 749, 752, 808, 819, 835, 3678, 3680, 3693, 3695], "ζ = 1/2": [44, 60, 79, 82, 123, 131, 140, 142, 143, 161, 191, 206, 281, 310, 313, 343, 354, 372, 383, 387, 427, 430, 469, 473, 596, 604, 748, 748, 761, 807, 817, 828, 3678, 3680, 3692, 3695]}, "(0, ζ, 0)": {"ζ = 0": [0, 0, 0, 106, 109, 112, 151, 157, 166, 167, 189, 207, 295, 315, 323, 334, 359, 365, 379, 396, 405, 432, 452, 480, 617, 709, 739, 743, 746, 753, 816, 841, 3678, 3678, 3692, 3695], "ζ = 1/4*": [51, 72, 93, 115, 121, 148, 149, 157, 179, 185, 187, 196, 293, 300, 312, 337, 347, 357, 392, 400, 421, 426, 449, 472, 632, 691, 698, 714, 783, 804, 835, 839, 3678, 3678, 3688, 3690], "ζ = 1/2": [72, 72, 123, 123, 138, 138, 177, 177, 182, 182, 198, 198, 277, 277, 335, 335, 348, 348, 392, 392, 436, 436, 453, 453, 656, 656, 697, 697, 806, 806, 855, 855, 3680, 3680, 3684, 3684]}, "(0, 0, ζ)": {"ζ = 0": [0, 0, 0, 106, 109, 117, 135, 151, 157, 166, 207, 248, 280, 295, 323, 329, 334, 365, 379, 396, 421, 432, 452, 496, 584, 617, 739, 742, 746, 753, 826, 841, 3678, 3678, 3695, 3717], "ζ = 1/4*": [22, 30, 51, 103, 106, 117, 135, 149, 156, 167, 208, 241, 280, 295, 322, 330, 334, 367, 379, 396, 423, 432, 453, 495, 587, 614, 739, 740, 748, 755, 826, 841, 3677, 3678, 3697, 3716], "ζ = 1/2": [33, 45, 73, 98, 101, 119, 135, 147, 155, 169, 210, 231, 280, 295, 321, 331, 334, 369, 379, 395, 424, 431, 453, 493, 591, 610, 738, 738, 749, 757, 827, 842, 3677, 3679, 3698, 3715]}}, "density_of_states": {"bin_width_cm-1": 200, "percent_of_modes": [32, 23, 12, 14, 8, 0, 0, 0, 0, 0, 0, 0, 0, 0, 0, 0, 0, 0, 11]}, "mean_frequency_cm-1": 746, "mean_frequency_by_element_cm-1": {"Er": 131, "O": 443, "H": 1644, "Cl": 171}, "debye_temperature_of_the_mean_frequency_K": 1431, "widest_gap_cm-1": 2800, "branch_groups": [{"branches": 12, "range_cm-1": [0, 248], "kinetic_energy_percent": {"Cl": 48, "Er": 47}}, {"branches": 12, "range_cm-1": [273, 496], "kinetic_energy_percent": {"O": 88}}, {"branches": 8, "range_cm-1": [584, 877], "kinetic_energy_percent": {"H": 93}}, {"branches": 4, "range_cm-1": [3677, 3717], "kinetic_energy_percent": {"H": 94}}], "zero_point_energy_meV_per_atom": 138.7, "vibrational_free_energy_meV_per_atom": {"50 K": 139, "100 K": 137, "200 K": 128, "298 K": 113, "600 K": 35, "1000 K": -117}, "vibrational_entropy_J_per_K_mol_atoms": {"50 K": 1.5, "100 K": 4.9, "200 K": 11.9, "298 K": 17.8, "600 K": 30.9, "1000 K": 41.6}, "isochoric_heat_capacity_J_per_K_mol_atoms": {"50 K": 3.0, "100 K": 7.3, "200 K": 13.1, "298 K": 16.4, "600 K": 20.3, "1000 K": 21.8}, "isochoric_specific_heat_at_298_K_J_per_g_K": 0.417, "mean_on_site_force_constant_N_per_m": {"Er": 233, "O": 392, "H": 275, "Cl": 68}, "rms_displacement_along_one_axis_at_298_K_Å": {"Er": 0.078, "O": 0.087, "H": 0.159, "Cl": 0.104}, "rms_displacement_along_one_axis_at_0_K_Å": {"Er": 0.032, "O": 0.056, "H": 0.138, "Cl": 0.056}, "rms_displacement_by_axis_at_298_K_Å": {"Er": {"a": 0.074, "b": 0.064, "c": 0.088}, "O": {"a": 0.083, "b": 0.087, "c": 0.089}, "H": {"a": 0.166, "b": 0.183, "c": 0.125}, "Cl": {"a": 0.114, "b": 0.097, "c": 0.094}}}, "ground_state": {"method": "r²SCAN+rVV10", "program": "our DFT code", "energy_above_hull_meV_per_atom": 0, "magnetic_order_without_4f_moments": "none"}, "notes_on_the_results": {"notes": ["The zone's boundary is listed only where a wave doubles the cell. The softest mode there has 83% of its kinetic energy on Er and 13% on O, and moves the atoms mostly along a."]}, "run_times": {"this_property": ["Our DFT code, r²SCAN+rVV10 single point, 25 runs (12 atoms, 96 k-points): 11 to 21 s each on 4 vCPUs (AMD EPYC), summing to 7.6 min.", "Our DFT code, r²SCAN+rVV10 single point, 108 runs: from 7 s (24 atoms, 48 k-points) to 40 s (48 atoms, 24 k-points) on 16 vCPUs (AMD EPYC), summing to 26 min.", "Our DFT code, r²SCAN DFPT permittivity and Born charges with their ground state (12 atoms, 72 k-points, 288-point k-mesh for the field's response in a reduced basis, 576-point k-mesh for the sum of the electric susceptibility): 57 s on 16 vCPUs (AMD EPYC).", "phonopy, phonon spectrum and thermal properties from given force constants (12 atoms): 3 s on 4 vCPUs (AMD EPYC).", "phonopy, phonon density of states from given force constants (12 atoms): 2 s on 4 vCPUs (AMD EPYC).", "phonopy, phonon dispersion from given force constants (12 atoms): 2 s on 4 vCPUs (AMD EPYC).", "Together these used 7.8 vCPU-hours."]}}